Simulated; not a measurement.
{"formula": "CuAu2F6", "space_group": "C2/c", "property": "Mössbauer parameters", "of": {"nucleus": "197Au"}, "method": {"name": "r²SCAN", "program": "dft", "known_error": "Those of linear gold(I) were 11 to 38% too small, and those of square-planar gold(III) up to 1.9 mm/s off, most of all where the measured one is near zero. These runs use the DFT code's usual PAW data, as the ground state did."}, "notes": ["The hyperfine field rests on the calculated magnetic order, leaves out its orbital and dipolar parts, which can be as large, and isn't given as a value. It has hardly been tested at this nucleus, and may be several times off.", "Spin–orbit coupling is left out, which can move the gradients at and beside Au. In our tests it moved some heavy elements' by next to nothing, and Bi's in Bi₂Se₃ by over half.", "The gradients are those of the magnetic state, whose order, uneven filling of the orbitals or slight distortion can give a site a gradient or an asymmetry that the structure's symmetry forbids.", "The remaining notes are on the crystal's structure and ground state.", "r²SCAN can choose the wrong magnetic order, or give one to a crystal that really has none."], "caution": "The crystal's structure or ground state is in some doubt; see the notes after the results.", "structure": {"cell": {"a": 9.628, "b": 10.888, "c": 5.513, "beta": 114.1}, "sites": [["Cu", "4e", 0, 0.071, 0.25], ["Au", "8f", 0.1371, 0.3906, 0.2782], ["F", "8f", 0.1144, 0.0705, 0.6222], ["F", "8f", 0.1356, 0.2118, 0.2289], ["F", "8f", 0.1469, 0.4335, 0.8212]], "relaxed_in": "r²SCAN", "starting_structure": "a calculated one from the Alexandria database"}, "values": {"sites": {"Au": {"isomer_shift_mm_per_s": null, "quadrupole_splitting_mm_per_s": -2.92, "Vzz_1e21_V_per_m2": -25.2, "asymmetry": 0.76, "Vzz_axis": "at 90° to its shortest bond (to F)", "contact_hyperfine_field_T": null}}}, "ground_state": {"method": "r²SCAN", "program": "dft", "energy_above_hull_meV_per_atom": 76, "magnetic_order": "antiferromagnetic"}, "notes_on_the_results": {"notes": ["The parameters are for atoms at rest. Velocities are for the γ ray of 77.3 keV. The splitting has the sign of eQVzz, for the ground level's tabulated quadrupole moment Q of +547 mb (Stone, IAEA, INDC(NDS)-0833, 2021).", "At Au the isomer shift comes out as −1.18 mm/s.", "At Au the calculation gives a contact hyperfine field of size 9.4 T.", "By Löwdin's projections in the DFT code, Au's d orbitals hold 9.15 electrons, and dxy + dx²−y² − (dxz + dyz)/2 − dz² is −0.66, with z along the axis of Vzz. These counts move charge from anions to cations, so they compare only between sites with like neighbours, and to about 0.03 electron. A positive imbalance makes Vzz more positive, but uneven p orbitals, which aren't counted, often outweigh it.", "The isomer shift is against a source in Pt, from the density at the nucleus by a straight line that is fitted to the measured shifts of 12 sites. It misses those by nearly a fifth of their range, so the shift isn't given as a value.", "The remaining notes are on the crystal's structure and ground state.", "Without a U, the gap in r²SCAN of a compound with moments on an open d shell can be several times too narrow."]}, "run_times": {"this_property": ["r²SCAN single point with electric field gradients (18 atoms, 168 k-points, spin-polarised): 4.4 min on 4 vCPUs (Intel Xeon).", "r²SCAN single point (18 atoms, 168 k-points, spin-polarised): 63 s on 16 vCPUs (AMD EPYC).", "Together these used 34 vCPU-minutes."]}}